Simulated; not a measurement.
{"formula": "CaNi2Ge2", "space_group": "I4/mmm", "property": "surface energy and work function", "of": {"face": "(1 0 3)", "termination": "Ni, with Ge at 0.37 Å beneath it as cut"}, "method": {"name": "r²SCAN on a slab", "program": "dft", "known_error": "In our r²SCAN tests, work functions were 0.2 eV too low on average and up to 0.7 (37 faces of 16 crystals), and five elements' mean surface energies within 21% of measurement; compounds' are untested."}, "notes": ["The slab has no spin, so any moment that Ni would take up at the face is left out.", "The surface stress is rough: in our test on one face of a metal, it went from 0.8 to 1.9 N/m with the mesh and the thickness.", "The slab is bare and stoichiometric. A learned potential (PET-OMat) chose its cut and starting positions, from which r²SCAN relaxed it. A reconstruction may have been missed, and no other thickness was tried."], "structure": {"cell": {"a": 4.044, "c": 9.999}, "sites": [["Ca", "2a", 0, 0, 0], ["Ni", "4d", 0, 0.5, 0.25], ["Ge", "4e", 0, 0, 0.3683]], "relaxed_in": "r²SCAN", "starting_structure": "a calculated one from the Materials Project", "slab": {"atoms": 30, "thickness_A": 15.4, "surface_cell": {"a": 4.04, "b": 8.12, "gamma": 104.4}}}, "values": {"surface_energy_J_per_m2": 1.05, "work_function_eV": 3.95, "tensile_surface_stress_averaged_over_directions_N_per_m": 0.0, "outer_atoms_move_out_from_slab_middle_A": {"Ni": -0.4}}, "ground_state": {"method": "r²SCAN", "program": "dft", "energy_above_hull_meV_per_atom": 0, "magnetic_order": "none"}, "notes_on_the_results": {"notes": ["The cut breaks 18.9 Ca–Ni (3.22 Å), 12.6 Ca–Ge (3.15 Å), 6.3 Ni–Ge (2.34 Å), 6.3 Ni–Ni (2.86 Å) and 3.1 Ge–Ge (2.63 Å) bonds per nm², for the two new faces together."]}, "run_times": {"this_property": ["The learned potential PET-OMat, first guess at the structure, which DFT may not use (5 atoms): 12 s on 4 vCPUs (Intel Xeon).", "The learned potential PET-OMat, screening and relaxations of candidate slabs, 3 runs (at most 112 atoms): from 55 s (1 face) to 2.8 min (12 faces) on 16 vCPUs (AMD EPYC), summing to 5.0 min.", "r²SCAN relaxation in a fixed cell, 2 runs (cell with vacuum): 30 s (15 atoms, 81 k-points, 4 steps) and 4.4 min (30 atoms, 45 k-points, 5 steps) on 4 vCPUs (Intel Xeon).", "r²SCAN relaxation in a fixed cell (30 atoms, 45 k-points, cell with vacuum, 4 steps): 4 s on one H100 GPU.", "r²SCAN relaxation in a fixed cell, 2 runs (cell with vacuum): 61 s (20 atoms, 81 k-points, 4 steps) and 88 s (40 atoms, 36 k-points, 5 steps) on 16 vCPUs.", "r²SCAN single point, 4 runs: from 45 s (10 atoms, 1,512 k-points) to 93 s (40 atoms, 84 k-points, cell with vacuum) on 16 vCPUs (AMD EPYC), summing to 4.4 min.", "r²SCAN single point, 6 runs: from 20 s (5 atoms, 2,548 k-points) to 93 s (30 atoms, 98 k-points, cell with vacuum) on 4 vCPUs, summing to 5.8 min.", "Together these used 3.9 vCPU-hours and 4 s of an H100.", "These runs were for 5 cuts of its faces together."]}}